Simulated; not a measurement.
{"material": "amorphous SiO₂/largely crystalline HfO₂ with an oxide layer of 50% B and 50% Ca", "family": "dipole layers between amorphous silica and largely crystalline hafnia", "design": {"dopant": "Ca", "codopant": "B", "share": 50}, "added_cations_1e14_per_cm2": {"B": 3.63, "Ca": 3.63}, "method": "Learned potentials made this structure. NEP89 quenched the two films, and PET-MAD relaxed them, and then, with every mass set to 25 u, melted the middle of the stack at 5000 K, held it at 3200 K for 4.5 ps, cooled it to 1400 K in 9 ps and then to 100 K, and relaxed it. r²SCAN at 500 eV (PAW, Γ point, dipole correction) then relaxed it for up to 12 steps, towards 0.12 eV/Å. Atoms tagged 0 stayed where the potentials put them, and those tagged 2 moved as one body. The undoped stacks' and crystalline oxides' values were calculated beforehand in the DFT code, with the same PAW files. A threshold shift is the vacuum step of a blank, which is the same stack with a layer of HfO₂, less this stack's.", "check_against_measurements": "This method missed its check: for six elements, differences between mean shifts were 0.32 V off, where 0.25 was allowed and predicting no change gives 0.44. That supports a large change's direction, and not its size. The other quantities are unchecked. No measured shift was compared for B. No measured shift was compared for Ca.", "limits": "There is no silicon channel, gate metal or fixed charge, and the layer was put at the interface by hand. The potentials have no explicit long-range electrostatics. PET-MAD's energies favour large dipoles more than r²SCAN's do, so it probably exaggerates differences between layers. The slab's free faces can set its gap. The melt's height is fixed by an assumed volume for each oxide, which the added thickness mostly repeats.", "note": "This is one small glass. Its step scatters from glass to glass by 0.6 to 1.2 V, depending on the layer, so only the mean of many is a prediction. A state's shares are as the DFT code divides it among the atoms, and another division would give other shares.", "zero_of_the_shifts": "The blank only adds HfO₂ to HfO₂, which should shift nothing, yet its vacuum step lies 0.26 ± 0.05 V from that of the stack with no layer, for an unknown cause. So the zero of these shifts is unsure by about that much, and those from the blank were mostly more negative than the measured ones.", "threshold_shift_of_all_cells_V": {"mean": -0.657, "standard_error": 0.076, "cells": 128, "mean_from_the_stack_with_no_layer": -0.392}, "r2SCAN": {"vacuum_step_hafnia_less_silica_eV": -2.246, "slab_gap_eV": 2.762, "highest_filled_state_shares": {"Si": 0.04, "O": 0.93, "Hf": 0.0, "B": 0.0, "Ca": 0.03}, "lowest_empty_state_shares": {"Si": 0.0, "O": 0.42, "Hf": 0.58, "B": 0.0, "Ca": 0.0}, "threshold_shift_V": 0.641, "largest_force_left_eV_per_angstrom": 0.095, "dopants": {"B": {"effective_coordination_number": 2.87, "oxygen_bond_angstrom": 1.371, "share_of_its_oxygens_on_Si": 0.25, "share_of_its_oxygens_on_Hf": 0.67}, "Ca": {"effective_coordination_number": 4.49, "oxygen_bond_angstrom": 2.353, "share_of_its_oxygens_on_Si": 0.56, "share_of_its_oxygens_on_Hf": 0.5}}, "Si_O_Si_bridges": 40, "oxygens_on_one_Si": 16, "O_O_bonds": 0}, "structure_from_the_learned_potentials": {"cell_angstrom": [10.5, 10.5, 29.0], "elements": "Si Si O O Si O O Si O Si Si Si O O O O Si Si O O O O Si O O O O O Si O Si O O O O O Si O Si O Si O O O O O O O O O Si O Si Si Si Si O Si O O O O O Si Si O O O O O O Si O Hf O Hf O O O O O O O O O Hf O Hf Hf O O O O O O Hf Hf O Hf Hf O O O O O O Hf Hf O Hf Hf Hf O O Hf O Hf O O Hf O Hf O O Hf Hf O Hf O O O O O O Hf O O O O Hf O Hf O O O B O O O Ca O Ca O B B O O O Ca O Ca B", "tags": "011000010001101000101101010110100101011010111000000101110001111011010101222121111121211212211212111121122221112122212222222212112221112211221111111111111111111111", "positions_angstrom": [[4.136, 7.156, 6.457], [8.639, 0.062, 10.44], [7.79, 2.904, 11.323], [8.192, 3.64, 8.776], [0.783, 10.255, 6.109], [3.46, 0.611, 9.142], [5.888, 6.121, 8.676], [3.701, 6.585, 11.739], [10.328, 5.417, 8.054], [1.398, 2.364, 6.603], [1.23, 7.497, 6.028], [5.074, 4.896, 16.525], [10.074, 7.67, 11.844], [1.045, 3.868, 6.179], [2.098, 3.589, 9.58], [9.166, 0.664, 8.974], [3.33, 0.616, 7.534], [4.938, 7.411, 9.073], [8.056, 6.02, 15.59], [4.761, 0.127, 6.995], [5.94, 1.763, 13.098], [3.628, 1.481, 14.22], [5.347, 4.935, 7.654], [1.3, 9.205, 10.657], [4.253, 4.158, 8.563], [7.309, 7.662, 20.025], [7.31, 9.97, 7.21], [3.573, 5.107, 11.079], [8.764, 7.64, 10.829], [4.71, 5.647, 6.338], [8.709, 3.74, 10.294], [0.608, 2.029, 7.984], [0.932, 1.259, 5.474], [9.819, 0.271, 11.51], [3.703, 7.352, 8.016], [4.414, 2.757, 10.935], [5.804, 9.42, 7.279], [1.425, 1.318, 10.509], [4.935, 0.606, 13.743], [8.168, 1.87, 6.829], [0.944, 2.493, 9.535], [9.794, 10.191, 6.706], [8.435, 1.696, 13.641], [7.292, 0.585, 11.271], [4.461, 6.407, 13.122], [0.265, 6.257, 5.585], [1.03, 7.616, 7.658], [5.348, 8.243, 6.211], [2.071, 10.156, 7.128], [5.714, 8.797, 8.782], [7.937, 3.423, 7.202], [10.186, 3.149, 10.292], [8.584, 0.428, 7.453], [0.936, 0.105, 11.397], [3.632, 3.811, 10.025], [1.094, 7.721, 11.261], [6.418, 3.913, 7.025], [10.377, 4.962, 6.492], [2.784, 7.264, 5.601], [4.421, 7.506, 10.597], [2.3, 7.307, 12.243], [8.64, 5.198, 10.964], [8.801, 3.056, 15.936], [0.256, 6.779, 8.823], [7.446, 1.784, 12.39], [8.173, 9.06, 10.36], [2.973, 2.084, 6.904], [9.341, 7.282, 9.352], [0.846, 8.879, 5.258], [1.254, 6.633, 10.068], [8.918, 4.305, 6.247], [9.057, 1.661, 15.161], [3.561, 0.362, 23.678], [10.181, 7.36, 22.214], [6.047, 2.111, 21.914], [6.832, 9.956, 16.668], [6.044, 5.61, 21.921], [4.668, 7.38, 20.072], [8.408, 0.378, 15.952], [10.13, 3.919, 20.178], [7.985, 6.443, 18.086], [4.46, 3.743, 15.542], [0.796, 9.108, 21.922], [3.259, 8.76, 17.446], [0.793, 5.611, 21.927], [0.593, 5.572, 19.426], [6.941, 8.16, 15.624], [2.268, 2.111, 23.306], [4.307, 1.831, 16.319], [8.809, 3.859, 23.683], [8.77, 2.116, 21.718], [5.79, 9.276, 18.291], [7.574, 1.038, 19.476], [3.523, 2.118, 21.722], [0.841, 8.852, 17.503], [10.18, 3.86, 22.211], [9.421, 2.113, 19.602], [10.275, 5.408, 17.616], [8.411, 4.603, 17.12], [6.163, 2.566, 18.91], [6.046, 9.109, 21.919], [10.277, 7.398, 20.046], [2.027, 9.016, 15.423], [3.521, 9.108, 21.725], [3.559, 3.86, 23.68], [8.767, 5.609, 21.726], [2.267, 5.609, 23.311], [3.977, 9.103, 19.314], [5.126, 0.168, 20.145], [0.682, 9.142, 19.514], [2.266, 9.109, 23.309], [1.803, 0.449, 14.771], [8.809, 0.363, 23.673], [8.808, 7.36, 23.684], [7.516, 9.109, 23.307], [2.327, 10.338, 19.625], [10.184, 0.361, 22.206], [6.368, 3.859, 23.732], [3.518, 5.609, 21.724], [7.518, 2.111, 23.303], [3.558, 7.359, 23.679], [4.934, 0.361, 22.208], [6.37, 0.362, 23.732], [1.118, 3.859, 23.738], [3.78, 5.589, 19.541], [7.516, 5.609, 23.309], [2.61, 0.97, 16.541], [2.45, 2.138, 19.547], [1.121, 0.361, 23.732], [1.118, 7.362, 23.742], [6.368, 7.361, 23.735], [3.996, 2.326, 18.319], [6.066, 1.352, 17.263], [8.255, 8.839, 18.207], [4.93, 3.86, 22.207], [8.77, 9.106, 21.724], [2.226, 4.192, 19.636], [7.512, 7.03, 11.658], [0.796, 2.112, 21.919], [4.93, 7.358, 22.208], [8.078, 3.332, 18.703], [7.021, 9.637, 19.947], [2.172, 6.879, 19.351], [4.027, 5.481, 17.576], [6.286, 4.159, 17.334], [2.076, 8.894, 16.809], [4.669, 9.86, 12.828], [0.132, 1.369, 15.027], [6.838, 4.925, 12.615], [4.446, 8.1, 14.456], [1.601, 0.08, 12.844], [4.819, 0.48, 10.682], [0.716, 2.013, 18.709], [6.925, 6.774, 15.615], [7.586, 5.644, 11.83], [5.393, 0.076, 15.25], [5.654, 6.192, 15.672], [10.041, 0.143, 20.095], [9.522, 7.56, 16.679], [5.092, 3.936, 20.053], [4.901, 4.069, 12.93], [7.833, 7.544, 18.809]]}, "structure_after_r2SCAN": {"cell_angstrom": [10.5, 10.5, 29.0], "elements": "Si Si O O Si O O Si O Si Si Si O O O O Si Si O O O O Si O O O O O Si O Si O O O O O Si O Si O Si O O O O O O O O O Si O Si Si Si Si O Si O O O O O Si Si O O O O O O Si O Hf O Hf O O O O O O O O O Hf O Hf Hf O O O O O O Hf Hf O Hf Hf O O O O O O Hf Hf O Hf Hf Hf O O Hf O Hf O O Hf O Hf O O Hf Hf O Hf O O O O O O Hf O O O O Hf O Hf O O O B O O O Ca O Ca O B B O O O Ca O Ca B", "tags": "011000010001101000101101010110100101011010111000000101110001111011010101222121111121211212211212111121122221112122212222222212112221112211221111111111111111111111", "positions_angstrom": [[4.136, 7.156, 6.457], [8.717, 0.066, 10.462], [7.682, 3.036, 11.18], [8.192, 3.64, 8.776], [0.783, 10.255, 6.109], [3.46, 0.611, 9.142], [5.888, 6.121, 8.676], [3.719, 6.583, 11.737], [10.328, 5.417, 8.054], [1.398, 2.364, 6.603], [1.23, 7.497, 6.028], [5.418, 5.356, 16.331], [10.109, 7.721, 11.832], [1.045, 3.868, 6.179], [2.108, 3.596, 9.609], [9.166, 0.664, 8.974], [3.33, 0.616, 7.534], [4.938, 7.411, 9.073], [8.38, 6.471, 15.391], [4.761, 0.127, 6.995], [6.152, 1.955, 13.111], [3.83, 1.84, 14.061], [5.347, 4.935, 7.654], [1.429, 9.18, 10.664], [4.253, 4.158, 8.563], [7.685, 8.169, 19.863], [7.31, 9.97, 7.21], [3.619, 5.102, 11.089], [8.786, 7.684, 10.831], [4.71, 5.647, 6.338], [8.746, 3.811, 10.26], [0.608, 2.029, 7.984], [0.932, 1.259, 5.474], [9.927, 0.172, 11.51], [3.703, 7.352, 8.016], [4.462, 2.754, 10.924], [5.804, 9.42, 7.279], [1.438, 1.311, 10.473], [5.094, 0.849, 13.685], [8.168, 1.87, 6.829], [0.954, 2.498, 9.53], [9.794, 10.191, 6.706], [8.704, 2.046, 13.486], [7.459, 0.672, 11.343], [4.522, 6.47, 13.1], [0.265, 6.257, 5.585], [1.03, 7.616, 7.658], [5.348, 8.243, 6.211], [2.071, 10.156, 7.128], [5.714, 8.797, 8.782], [7.937, 3.423, 7.202], [10.188, 3.135, 10.302], [8.584, 0.428, 7.453], [1.044, 0.085, 11.38], [3.653, 3.801, 10.029], [1.13, 7.709, 11.251], [6.418, 3.913, 7.025], [10.377, 4.962, 6.492], [2.784, 7.264, 5.601], [4.41, 7.517, 10.592], [2.305, 7.261, 12.26], [8.746, 5.25, 10.988], [9.132, 3.523, 15.724], [0.256, 6.779, 8.823], [7.599, 1.968, 12.339], [8.149, 9.093, 10.382], [2.973, 2.084, 6.904], [9.356, 7.329, 9.35], [0.846, 8.879, 5.258], [1.25, 6.608, 10.068], [8.918, 4.305, 6.247], [9.351, 2.1, 14.994], [3.942, 0.895, 23.512], [10.562, 7.893, 22.049], [6.428, 2.643, 21.749], [7.119, 10.416, 16.505], [6.426, 6.142, 21.756], [5.032, 7.891, 19.915], [8.718, 0.842, 15.832], [10.484, 4.451, 20.015], [8.358, 6.962, 17.893], [4.769, 4.159, 15.418], [1.177, 9.641, 21.756], [3.567, 9.225, 17.355], [1.175, 6.144, 21.762], [0.943, 6.094, 19.242], [7.354, 8.62, 15.503], [2.649, 2.644, 23.141], [4.556, 2.245, 16.195], [9.191, 4.392, 23.517], [9.152, 2.648, 21.553], [6.131, 9.77, 18.151], [7.929, 1.565, 19.29], [3.904, 2.65, 21.557], [1.149, 9.349, 17.358], [10.562, 4.393, 22.046], [9.776, 2.65, 19.428], [10.641, 5.908, 17.43], [8.8, 5.098, 16.902], [6.528, 3.093, 18.681], [6.427, 9.642, 21.753], [10.656, 7.927, 19.892], [2.358, 9.385, 15.308], [3.903, 9.641, 21.56], [3.94, 4.392, 23.515], [9.149, 6.142, 21.56], [2.648, 6.142, 23.145], [4.336, 9.619, 19.182], [5.505, 0.685, 19.987], [1.034, 9.68, 19.354], [2.648, 9.641, 23.144], [2.058, 0.824, 14.64], [9.191, 0.895, 23.507], [9.189, 7.893, 23.519], [7.897, 9.641, 23.141], [2.683, 10.864, 19.493], [10.565, 0.893, 22.04], [6.75, 4.392, 23.566], [3.899, 6.142, 21.559], [7.899, 2.644, 23.137], [3.939, 7.892, 23.514], [5.315, 0.893, 22.042], [6.752, 0.895, 23.567], [1.499, 4.391, 23.573], [4.143, 6.1, 19.363], [7.897, 6.141, 23.144], [2.871, 1.351, 16.417], [2.806, 2.669, 19.413], [1.502, 0.894, 23.567], [1.499, 7.895, 23.576], [6.749, 7.893, 23.569], [4.32, 2.829, 18.148], [6.366, 1.836, 17.077], [8.602, 9.362, 18.056], [5.311, 4.392, 22.041], [9.151, 9.639, 21.558], [2.588, 4.712, 19.499], [7.566, 7.05, 11.69], [1.177, 2.645, 21.753], [5.312, 7.891, 22.043], [8.455, 3.844, 18.493], [7.406, 10.156, 19.776], [2.535, 7.365, 19.176], [4.39, 5.962, 17.397], [6.658, 4.661, 17.131], [2.396, 9.342, 16.697], [4.783, 10.081, 12.812], [0.427, 1.811, 14.84], [7.045, 4.961, 12.763], [4.452, 8.288, 14.314], [1.742, 0.139, 12.813], [4.922, 0.521, 10.593], [1.083, 2.551, 18.565], [7.262, 7.243, 15.439], [7.716, 5.679, 11.909], [5.545, 0.399, 15.206], [5.977, 6.679, 15.49], [10.397, 0.673, 19.932], [9.804, 8.119, 16.428], [5.464, 4.448, 19.87], [5.041, 4.16, 12.89], [8.202, 8.048, 18.641]]}, "run_times": ["melt and quench of 2 cells with the learned potential PET-MAD, 64 runs (162 atoms): 2,116 to 6,489 s each on 4 vCPUs (AMD EPYC, Intel Xeon).", "r²SCAN relaxation, 128 runs (162 atoms): 113 to 1,052 s each on 16 vCPUs (AMD EPYC, Intel Xeon).", "HSE06 single point, 4 runs (162 atoms): 430 to 796 s each on 16 vCPUs (AMD EPYC, Intel Xeon)."]}